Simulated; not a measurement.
{"formula": "BN0.923As0.077", "space_group": "F-43m", "property": "random alloy", "of": {"alloy": "BN1-xAsx", "x": 0.077}, "method": {"name": "r²SCAN on a special quasirandom cell of 130 atoms, at 0 K and without the entropy of mixing; the gap is HSE06's without spin–orbit coupling, self-consistent on one k-point, plus what a dense mesh adds in the end members, and with degenerate band edges averaged", "program": "The DFT code, and icet 4.0 for the arrangement", "known_error": "In our tests on 14 alloys of tetrahedral semiconductors, the gap (with spin–orbit coupling, where that was calculated) was on average 0.2 eV narrower than the measured one (mostly at low temperature)."}, "notes": ["In our tests two codes' mixing energies differed by up to 1.3 meV per atom, which here would be 0.04 eV in the interaction parameter.", "The distances are means over each shared site's 4 nearest atoms.", "Coordinates of k are in the reciprocal axes of the conventional cell."], "values": {"band_gap_eV": 3.86, "band_gap_with_spin_orbit_eV": 3.86, "gap_type": null, "bowing_at_this_x_eV": null, "end_members_gaps_in_this_structure_eV": {"BN": 5.79, "BAs": 1.83}, "mixing_energy_meV_per_atom": 247.2, "interaction_parameter_eV_per_shared_site": 6.962, "formation_energy_eV_per_atom": -0.98, "density_g_per_cm3": 3.82, "volume_Å3_per_atom": 6.4, "volume_above_vegards_law_percent": 1.1, "mean_nearest_neighbour_distances_Å": {"B–N": 1.59, "B–As": 1.86}}, "structure": {"cell": {"a": 3.714}, "sites": [["B", "4a", 0, 0, 0], [{"N": 0.923, "As": 0.077}, "4c", 0.25, 0.25, 0.25]], "relaxed_in": "r²SCAN", "starting_structure": "one between the relaxed BN and BAs, both begun in the structure of BN, which is a measured one from the Crystallography Open Database"}, "ground_state": {"method": "r²SCAN", "program": "dft", "energy_above_hull_meV_per_atom": 303}, "notes_on_the_results": {"notes": ["The valence top has only 16% of its weight near k = (0.07, 0.07, 0). So the gap is neither direct nor indirect, and may be that of an impurity level within BN's gap.", "The bowing has no value, since a band edge is unlike the end members'. Taken as they stand, the gaps would give 23.64 eV.", "That figure is of the gap from near k = (0.07, 0.07, 0) to X, which is 5.83 eV in BN and 2.11 in BAs.", "Among measured and predicted phases the hull is of BN (P6_3/mmc), B6As (R-3m) and As, and lies 56 meV per atom below the end members in this structure, from which the mixing energy is taken.", "The structure is the supercell's average, in BN's symmetry, and the atoms lie up to 0.37 Å from its sites. A learned potential took the relaxation's first steps, and DFT finished it.", "The formation energy is relative to α-rhombohedral B, N₂ molecules and black As (not its usual form)."]}, "run_times": {"this_property": ["r²SCAN single point, 3 runs (2 atoms): from 4 s (9×9×9 k-mesh, spin-polarised) to 5 s (520 k-points) on 4 vCPUs, summing to 13 s.", "r²SCAN relaxation (2 atoms, 9×9×9 k-mesh, 5 steps): 3 s on 4 vCPUs (AMD EPYC 9R45).", "r²SCAN single point with band energies, 2 runs (2 atoms, 9×9×9 k-mesh): 2 s (bands at 5 k-points) and 3 s (bands at 146 k-points) on 4 vCPUs.", "The learned potential PET-MAD, first guess at the structure, which DFT may not use (2 atoms): 16 s on 4 vCPUs (AMD EPYC).", "r²SCAN single point, 3 runs (2 atoms): from 5 s (7×7×7 k-mesh, spin-polarised) to 10 s (520 k-points) on 4 vCPUs (Intel Xeon), summing to 20 s.", "r²SCAN relaxation (2 atoms, 7×7×7 k-mesh, 4 steps): 6 s on 4 vCPUs (Intel Xeon).", "r²SCAN relaxation (130 atoms, 2×2×2 k-mesh, 5 steps): 20 s on 16 vCPUs (AMD EPYC).", "r²SCAN single point with band energies, 4 runs (2 atoms): from 4 s (7×7×7 k-mesh, bands at 8 k-points) to 5 s (65 k-points, bands at 4 k-points) on 4 vCPUs (Intel Xeon), summing to 18 s.", "r²SCAN single point with band energies (130 atoms, 1 k-point, bands at 16 k-points): 37 s on 16 vCPUs (AMD EPYC).", "The learned potential PET-MAD, relaxations of the shaken end members, with the choice of their supercell (130 atoms): 37 s on 4 vCPUs (Intel Xeon).", "HSE06 single point with band energies, 4 runs (2 atoms, bands at 4 k-points): from 3 s to 8 s (both of those: 65 k-points) on 16 vCPUs, summing to 19 s.", "icet and the learned potential PET-MAD, search for a special quasirandom structure, and its relaxation to start DFT from (130 atoms): 37 s on 4 vCPUs (Intel Xeon).", "r²SCAN+SOC single point with band energies, 2 runs (2 atoms, 65 k-points, bands at 4 k-points): 5 to 8 s each on 4 vCPUs (Intel Xeon).", "HSE06 single point with unfolded bands (130 atoms, 1 k-point, bands at 3 k-points): 6.6 min on 16 vCPUs (Intel Xeon).", "Together these used 2.3 vCPU-hours.", "Its runs, timed or not, include those on its pure end members."]}}